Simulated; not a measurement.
{"formula": "SrMg(SO4)2", "space_group": "R-3", "property": "Seebeck coefficient against doping and temperature", "of": {"carriers": "holes"}, "method": {"name": "Boltzmann equation at a constant relaxation time, on HSE06's bands with spin–orbit coupling, as our own script fitted them to its levels and r²SCAN's", "program": "The DFT code and BoltzTraP2 26.3.1", "known_error": "In our only tests with gaps over 1 eV in r²SCAN, on three oxides and TiCoSb, whose gaps reach 2.2 eV, it fell short of all 14 measured coefficients, typically by a third."}, "notes": ["BoltzTraP2 interpolated the bands from 106 k-points that symmetry leaves distinct, and misses further points near the edges by about 1 meV.", "Each mass is that of one parabolic band with as many holes and the same conductivity or Seebeck coefficient.", "The values without an axis are for grains of all orientations side by side.", "While one sign of carrier conducts, the coefficient depends on how the relaxation time changes with energy, and not on its length. The second set of values has scattering in proportion to the density of states, which in doped crystals missed measurements by more, nearly always falling short, and sometimes had the wrong sign.", "Doping only moves the Fermi level in the static crystal's bands, which is crude at 10²¹ per cm³. Phonon drag and polarons are left out, and whether the crystal can be so doped or so heated isn't calculated.", "The remaining notes are on the crystal's structure and ground state.", "The gap in r²SCAN is typically 20 to 30% too narrow, by our tests."], "caution": "Some of these results are doubtful; see the notes after them.", "values": {"net_doping_per_cm3": [1e+18, 1e+19, 1e+20, 1e+21], "seebeck_coefficient_microvolt_per_K": {"300 K": [790, 592, 395, 211], "600 K": [882, 684, 486, 290], "900 K": [922, 724, 525, 328]}, "seebeck_coefficient_with_scattering_by_density_of_states_microvolt_per_K": {"300 K": [687, 489, 295, 125], "600 K": [812, 614, 416, 226], "900 K": [879, 682, 484, 289]}, "seebeck_coefficient_by_axis_microvolt_per_K": {"a": {"300 K": [794, 596, 399, 214], "600 K": [881, 683, 484, 288], "900 K": [919, 720, 522, 324]}, "c": {"300 K": [762, 564, 369, 192], "600 K": [895, 697, 499, 306], "900 K": [943, 745, 546, 350]}}, "conductivity_over_relaxation_time_1e18_per_ohm_m_s": {"300 K": [0.0042, 0.042, 0.42, 3.9], "600 K": [0.0029, 0.029, 0.29, 2.8], "900 K": [0.0022, 0.022, 0.22, 2.2]}, "conductivity_over_relaxation_time_by_axis_1e18_per_ohm_m_s": {"a": {"300 K": [0.0055, 0.055, 0.55, 5.2], "600 K": [0.0038, 0.038, 0.38, 3.7], "900 K": [0.0029, 0.029, 0.29, 2.8]}, "c": {"300 K": [0.0016, 0.016, 0.16, 1.3], "600 K": [0.001, 0.01, 0.1, 0.98], "900 K": [0.00086, 0.0086, 0.085, 0.84]}}, "fermi_level_below_the_valence_band_top_eV": {"300 K": [-0.16, -0.1, -0.04, 0.02], "600 K": [-0.41, -0.29, -0.17, -0.05], "900 K": [-0.67, -0.49, -0.31, -0.13]}, "conductivity_mass_in_electron_masses": {"300 K": [6.7, 6.7, 6.7, 7.2], "600 K": [9.8, 9.8, 9.8, 10], "900 K": [13, 13, 13, 13]}, "seebeck_mass_in_electron_masses": {"300 K": [9.9, 10, 10, 11], "600 K": [10, 10, 10, 10], "900 K": [9.2, 9.2, 9.2, 9.1]}, "highest_power_factor_over_relaxation_time_1e10_W_per_m_K2_s": {"300 K": 17, "600 K": 23, "900 K": 23}, "doping_at_that_power_factor_per_cm3": {"300 K": 1e+21, "600 K": 1e+21, "900 K": 1e+21}, "seebeck_coefficient_at_that_power_factor_microvolt_per_K": {"300 K": 211, "600 K": 290, "900 K": 328}, "gap_of_these_bands_eV": 8.21}, "structure": {"cell": {"a": 4.794, "c": 21.244}, "sites": [["Sr", "3a", 0, 0, 0], ["Mg", "3b", 0, 0, 0.5], ["S", "6c", 0, 0, 0.2467], ["O", "6c", 0, 0, 0.3166], ["O", "18f", 0.0113, 0.2988, 0.2255]], "relaxed_in": "r²SCAN", "starting_structure": "a calculated one from the Alexandria database"}, "ground_state": {"method": "r²SCAN", "program": "dft", "energy_above_hull_meV_per_atom": 20, "magnetic_order": "none"}, "notes_on_the_results": {"notes": ["The holes are so heavy that they may hop rather than move in bands, which the calculation assumes.", "The bands are r²SCAN's, corrected by a fit to HSE06's own levels at 53 k-points. Near the edges the fit misses a point that is left out of it by about 1 meV, on average.", "The bands have a gap of 8.21 eV, against a gap of 7.06 eV in r²SCAN with spin–orbit coupling.", "Within 0.3 eV of their top, the valence bands have maxima at the zone-boundary point k = (0, 0, 1.5) (one valley), at the zone-boundary point k = (0, 0, 1.5) (one valley, 0.02 eV lower), at a point near k = (0.31, 0.36, 0.42) (2 valleys, 0.09 eV lower), at a point near k = (0.65, −0.33, 0.89) (2 valleys, 0.10 eV lower) and further off at other points. Here k is in the reciprocal axes of the conventional cell. Valleys with a barrier of under 15 meV between them count as one.", "The highest power factor is sought among the dopings of 10¹⁷ to 10²¹ per cm³ that give the coefficient the carriers' own sign, and leave the Fermi level within 0.5 eV of the gap. At 300, 600 and 900 K it is still rising at one of those limits."]}, "run_times": {"this_property": ["r²SCAN+SOC single point with band energies, 5 runs (12 atoms, 81 k-points): from 4 s (bands at 8 k-points) to 12 s (bands at 56 k-points) on 16 vCPUs, summing to 36 s.", "Gaussian-process model of a hybrid's correction to the bands, 3 runs: 1 s each on 4 vCPUs (Intel Xeon), summing to 3 s.", "HSE06+SOC single point with band energies, 2 runs (12 atoms, 32 k-points, light settings): 60 s (bands at 20 k-points) and 77 s (bands at 25 k-points) on 16 vCPUs.", "BoltzTraP2, band interpolation and Boltzmann transport (12 atoms, 8 bands, 106 irreducible k-points): 6 s on 4 vCPUs (Intel Xeon).", "BoltzTraP2, band interpolation and search for valleys (12 atoms, 8 bands, 106 irreducible k-points): 3 s on 4 vCPUs (Intel Xeon).", "Together these used 47 vCPU-minutes."]}}